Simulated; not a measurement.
{"formula": "AgRu(SO4)2", "space_group": "C2/m", "property": "relaxed structure and formation energy", "method": {"name": "r²SCAN", "program": "dft", "known_error": "On oxides and halides in our tests, it missed measured formation enthalpies by 0.07 eV per atom and volumes by 1% on average. Its competing phases and elements may have used any of our builds. Put on one zero, their energies agreed within 0.13 meV per atom in nine of ten, but about one magnetic run in fifty ended in another state."}, "notes": ["A learned potential took the relaxation's first steps, and DFT finished it. No distortion of lower symmetry was looked for, except any that an order of spins or orbitals brings, so the crystal may be unstable against one.", "The hull is built from a list of measured and predicted phases of these elements, in the same method. Most of those were relaxed by a learned potential and then loosely by DFT, which in a few left the potential's cell as it was.", "In our tests the cohesive energies of 22 transition metals missed by 0.4 eV per atom on average, and a compound carries its elements' errors in proportion.", "A label such as O1 counts that element's sites, in the structure's order.", "Through its 6 O, Ag shares edges with 2 Ru, and corners with 6 S. Through its 6 O, Ru shares edges with 2 Ag, and corners with 6 S. Through its 4 O, S shares corners with 3 Ag and 3 Ru.", "Our list of phases has no other structure of this formula, so none was compared.", "Its gap is called direct or indirect in the zone of the magnetic cell, which is twice as large as the crystal's primitive cell and folds its bands.", "The calculation leaves out spin–orbit coupling, which is strong on Ru, and can change or remove the moments, and with them the order and any gap.", "r²SCAN can choose the wrong magnetic order, or give one to a crystal that really has none."], "caution": "Some of these results are doubtful; see the notes after them.", "values": {"formation_energy_eV_per_atom": -1.155, "energy_above_hull_meV_per_atom": 0, "cohesive_energy_eV_per_atom": 4.31, "band_gap_eV": 0.74, "gap_is_direct": false, "least_direct_gap_eV": 0.76, "density_g_per_cm3": 4.37, "volume_Å3_per_atom": 12.69, "magnetic_order": "antiferromagnetic", "kind_of_order_is_decided_in_this_method": true, "net_moment_μB_per_formula_unit": 0.0, "dimensions_of_bonding": 3, "is_polar": false, "nearest_neighbours_Å": {"S–O": 1.44, "Ru–O": 2.04, "Ag–O": 2.42}, "neighbours": {"Ag": "6 O (2 at 2.42 and 4 at 2.58 Å)", "Ru": "6 O (4 at 2.04 and 2 at 2.06 Å) [RuO₆ octahedron, angles 85 to 95°]", "S": "4 O (1 at 1.44, 1 at 1.47 and 2 at 1.52 Å)", "O1": "1 S at 1.47 Å and 1 Ru at 2.06 Å (S–O–Ru 137°)", "O2": "1 S at 1.44 Å and 1 Ag at 2.42 Å (S–O–Ag 136°)", "O3": "1 S at 1.52 Å, 1 Ru at 2.04 Å (S–O–Ru 130°) and 1 Ag at 2.58 Å"}, "shortest_distances_of_other_pairs_Å": {"Ag–Ru": 3.66}, "lowest_mixture_of_other_formulas": [{"formula": "RuO(SO4)", "space_group": "C2/c", "share_of_atoms": 0.51, "formation_energy_eV_per_atom": -1.216, "structure_is_from": "our own calculations"}, {"formula": "Ag2S2O7", "space_group": "P-1", "share_of_atoms": 0.458, "formation_energy_eV_per_atom": -1.082, "structure_is_from": "the Materials Project"}, {"formula": "RuO2", "space_group": "P4_2/mnm", "share_of_atoms": 0.016, "formation_energy_eV_per_atom": -1.193, "structure_is_from": "the Materials Project"}, {"formula": "RuS2", "space_group": "Pa-3", "share_of_atoms": 0.016, "formation_energy_eV_per_atom": -0.703, "structure_is_from": "the Materials Project"}], "energy_above_that_mixture_meV_per_atom": -9}, "structure": {"cell": {"a": 8.05, "b": 5.175, "c": 7.312, "beta": 89.38}, "sites": [["Ag", "2a", 0, 0, 0], ["Ru", "2c", 0, 0, 0.5], ["S", "4i", 0.3619, 0, 0.2859], ["O", "4i", 0.252, 0, 0.4476], ["O", "4i", 0.2829, 0, 0.1099], ["O", "8j", 0.0248, 0.2666, 0.7026]], "relaxed_in": "r²SCAN", "before_relaxation": {"source": "a calculated one, made by putting other elements into a structure from the Materials Project or the Crystallography Open Database and relaxing it with the learned potential PET-OMat", "space_group": "C2/m", "cell": {"a": 8.249, "b": 5.221, "c": 7.423, "beta": 90.07}, "sites": [["Ag", "2a", 0, 0, 0], ["Ru", "2c", 0, 0, 0.5], ["S", "4i", 0.3518, 0, 0.2881], ["O", "4i", 0.2441, 0, 0.4489], ["O", "4i", 0.2725, 0, 0.1134], ["O", "8j", 0.0375, 0.2659, 0.7006]]}}, "notes_on_the_results": {"notes": ["The formation energy is relative to fcc Ag, hcp Ru, orthorhombic S₈ and O₂ molecules.", "Without a U, the gap in r²SCAN of a compound with moments on an open d shell can be several times too narrow."]}, "run_times": {"relaxation_and_ground_state": ["The learned potential PET-MAD, first guess at the structure, which DFT may not use (12 atoms): 14 s on 4 vCPUs (AMD EPYC).", "r²SCAN single point, 4 runs (12 atoms): from 8 s (120 k-points, light settings) to 15 s (128 k-points, spin-polarised, light settings) on 4 vCPUs (AMD EPYC), summing to 51 s.", "r²SCAN single point, 8 runs (spin-polarised): from 7 s (24 atoms, 60 k-points, light settings) to 26 s (24 atoms, 144 k-points) on 16 vCPUs (AMD EPYC), summing to 1.7 min.", "r²SCAN relaxation, 2 runs (spin-polarised): 17 s (12 atoms, 120 k-points, 9 steps) and 22 s (24 atoms, 64 k-points, 4 steps) on 16 vCPUs (AMD EPYC).", "r²SCAN single point with band energies, 3 runs (24 atoms, 144 k-points, spin-polarised): from 21 s (bands at 15 k-points) to 60 s (bands at 215 k-points) on 16 vCPUs (AMD EPYC), summing to 1.8 min.", "Together these used 71 vCPU-minutes."]}}